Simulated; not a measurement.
{"material": "amorphous B₁O₀.₆N₀.₆ on monolayer WS₂", "family": "amorphous insulators on monolayer channels", "design": {"channel": "WS2", "host": "B", "guest": null, "share": 0.3, "nitrogen": 0.5}, "what": "one periodic stack of amorphous B₁O₀.₆N₀.₆ and monolayer WS₂, with two interfaces", "formula": "W12B74H8N46O46S24", "method": "A stack is periodic, with one perfect trigonal prismatic sheet of 12 formula units between the two faces of a film of the insulator. The film was melted and quenched alone by the learned potential PET-MAD, with every mass set to 25 u, and four hydrogens on each face, which extra anions balance (two H₂O in an oxide). Restraints kept it within 21 Å, the anions apart, and each hydrogen on an anion near its face. That potential, with D3's dispersion, laid the sheet on the film and set the stack's height. Then r²SCAN+rVV10 relaxed its atoms for up to about eight steps at Γ, and r²SCAN at one other k-point lined up the sheet and the film's middle by the potentials at their atoms. The insulator's edges are medians over 6 cells of the glass alone, which PET-MAD quenched and r²SCAN relaxed. They are from PBE0 with 1/ε∞ of exact exchange, in one snapshot of PET-MAD's zero-point and 300 K vibrations. The sheet is cut from the 2H crystal, as r²SCAN+rVV10 relaxes that. Its edges are the free sheet's in HSE06, each moved as spin–orbit coupling moves r²SCAN's. The code is our DFT code, but for the crystal, the spin–orbit shifts and the glass's ε∞, which are VASP's.", "check_against_measurements": {"summary": "This method failed its check, against 20 barriers for holes by photoemission on MoS₂ and WS₂ of one or more layers. A change of insulator was 1.31 eV off (root mean square), where 0.5 was allowed and predicting no change gives 1.28. The values were 1.0 eV off, and the worst, one each of TiO₂ and ZnO, 2.5 eV. Three changes of channel on silica were 0.95 eV off, against 0.57. Six conduction edges by internal photoemission were from 0.4 eV too low to 1.4 eV too high. These figures are from before hydrogen was tethered to the anions in the melt. The channel's gap, which the barrier for electrons subtracts, is unchecked, as are the density, the permittivity and the bonds.", "properties": {}}, "caveats": ["The barriers rest on the dipoles of the film's faces, which the potential and the assumed amount of hydrogen set, and the standard errors leave that out. The potential feels no long-range field, and nothing keeps a film unpolarised. So a stack's barriers are for the film's middle, between faces whose own can differ by 2 eV. An insulator that is grown on a sheet may meet it quite differently, and its screening of the sheet's gap isn't included.", "A stack has a gap if r²SCAN gives it over 0.3 eV at its one k-point. The others are averaged in, and the mean is unsound if they are the majority.", "By our own rule, a cell is partly crystallised if its cations' strongest Bragg peak is over half a perfect crystal's. Glassy ones have 0.15 to 0.4 of it, and some lie between.", "The hybrid's gaps of these glasses can miss those of real films by about 2 eV either way. Silica's is 9.9 eV against a measured 8.9 (Afanas'ev and Stesmans, 2000).", "The quick quench leaves defects in some films, such as molecules of water, or silicon with under four anions."], "this_stack": {"electron_barrier_ev": 1.799, "hole_barrier_ev": 3.01, "r2scan_gap_at_one_k_point_ev": 2.152}, "mean_of_all_stacks": {"electron_barrier_ev": 2.355, "hole_barrier_ev": 2.454, "percent_with_a_gap": 62.5}, "partly_crystallised": false, "strongest_bragg_peak_of_the_cations": 0.127, "closest_pair_across_without_hydrogen": {"atoms": "S–O", "angstrom": 3.04}, "hydrogens_on_no_anion": 0, "oxygens_with_two_or_more_hydrogens": 1, "quench_ps": 14.7, "structure_from_learned_potential": {"lattice_angstrom": [[10.97, 0.0, 0.0], [-5.485, 9.5, 0.0], [0.0, 0.0, 28.471]], "sites_fractional": [["W", 0.153, 0.6683, 0.0576], ["S", 0.8197, 0.3348, 0.0038], ["S", 0.8201, 0.3363, 0.1132], ["W", 0.3203, 0.0016, 0.0577], ["S", 0.986, 0.6672, 0.0023], ["S", 0.9864, 0.669, 0.1124], ["W", 0.1535, 0.1693, 0.0579], ["S", 0.8195, 0.8357, 0.0025], ["S", 0.8197, 0.8345, 0.1118], ["W", 0.3199, 0.5019, 0.0579], ["S", 0.9867, 0.1692, 0.0033], ["S", 0.9862, 0.1687, 0.1129], ["W", 0.4859, 0.8345, 0.0581], ["S", 0.1527, 0.5008, 0.0029], ["S", 0.1535, 0.5026, 0.1129], ["W", 0.4855, 0.3349, 0.0576], ["S", 0.1536, 0.0025, 0.0026], ["S", 0.1526, 0.0006, 0.1118], ["W", 0.6526, 0.6685, 0.0574], ["S", 0.3195, 0.3355, 0.0027], ["S", 0.32, 0.3357, 0.1129], ["W", 0.8206, 0.0022, 0.058], ["S", 0.4863, 0.6688, 0.0029], ["S", 0.4872, 0.6691, 0.1129], ["W", 0.653, 0.1692, 0.0584], ["S", 0.3203, 0.8348, 0.0027], ["S", 0.3197, 0.8351, 0.1128], ["W", 0.8199, 0.5022, 0.0578], ["S", 0.487, 0.1686, 0.0029], ["S", 0.4861, 0.1691, 0.1129], ["W", 0.9862, 0.8342, 0.0571], ["S", 0.6531, 0.5017, 0.0027], ["S", 0.6526, 0.5025, 0.112], ["W", 0.9868, 0.3354, 0.0583], ["S", 0.6532, 0.0024, 0.0039], ["S", 0.6533, 0.0024, 0.1126], ["B", 0.1725, 0.0051, 0.5854], ["N", 0.6952, 0.0858, 0.5901], ["B", 0.1214, 0.9504, 0.3804], ["O", 0.3517, 0.0021, 0.4275], ["B", 0.5045, 0.271, 0.233], ["B", 0.2943, 0.3925, 0.6597], ["B", 0.3693, 0.0422, 0.654], ["B", 0.6649, 0.552, 0.2195], ["N", 0.7443, 0.4063, 0.3598], ["B", 0.0088, 0.9984, 0.2264], ["O", 0.3136, 0.2075, 0.8842], ["N", 0.1193, 0.0739, 0.3884], ["B", 0.7501, 0.8076, 0.218], ["B", 0.5537, 0.6184, 0.401], ["O", 0.4628, 0.0244, 0.5586], ["B", 0.9732, 0.0848, 0.8504], ["B", 0.6516, 0.1852, 0.6637], ["B", 0.3151, 0.2646, 0.7328], ["N", 0.744, 0.1334, 0.6822], ["B", 0.5031, 0.0539, 0.25], ["N", 0.226, 0.1227, 0.7538], ["O", 0.4342, 0.4839, 0.6511], ["B", 0.4205, 0.1393, 0.4173], ["N", 0.8935, 0.8558, 0.2286], ["N", 0.1045, 0.1041, 0.8328], ["N", 0.8296, 0.5154, 0.5873], ["B", 0.5227, 0.5745, 0.6188], ["B", 0.3337, 0.0041, 0.5683], ["O", 0.6486, 0.6666, 0.217], ["B", 0.8033, 0.1142, 0.631], ["B", 0.0593, 0.7387, 0.7178], ["B", 0.6903, 0.8494, 0.651], ["O", 0.6737, 0.51, 0.7266], ["B", 0.0731, 0.511, 0.3532], ["B", 0.0682, 0.3045, 0.6129], ["B", 0.1286, 0.7226, 0.4943], ["N", 0.0254, 0.1286, 0.2267], ["O", 0.8105, 0.4669, 0.2799], ["B", 0.3799, 0.5922, 0.8866], ["B", 0.2602, 0.6924, 0.7436], ["N", 0.3729, 0.7197, 0.7661], ["O", 0.6574, 0.6222, 0.4925], ["B", 0.8775, 0.3025, 0.6736], ["N", 0.0178, 0.66, 0.5233], ["B", 0.5741, 0.0612, 0.8901], ["N", 0.5164, 0.0968, 0.6417], ["B", 0.3013, 0.5269, 0.2561], ["B", 0.3006, 0.8601, 0.291], ["N", 0.607, 0.5367, 0.3842], ["B", 0.5554, 0.0659, 0.5964], ["N", 0.9636, 0.0008, 0.7587], ["N", 0.8242, 0.8708, 0.4709], ["O", 0.5604, 0.9752, 0.2382], ["B", 0.7706, 0.8502, 0.4227], ["B", 0.2145, 0.0948, 0.8602], ["O", 0.7389, 0.0098, 0.7545], ["B", 0.6757, 0.2619, 0.3759], ["O", 0.8237, 0.7619, 0.7277], ["N", 0.098, 0.8306, 0.3665], ["O", 0.5687, 0.1956, 0.2384], ["O", 0.0717, 0.2553, 0.5672], ["B", 0.9475, 0.1952, 0.2263], ["B", 0.6117, 0.616, 0.8859], ["N", 0.702, 0.5604, 0.8836], ["O", 0.2235, 0.771, 0.8778], ["O", 0.4313, 0.9985, 0.8846], ["N", 0.1404, 0.665, 0.7216], ["N", 0.0833, 0.8769, 0.7244], ["O", 0.3322, 0.037, 0.6996], ["B", 0.9522, 0.8789, 0.7355], ["B", 0.7436, 0.0758, 0.5463], ["B", 0.9399, 0.9918, 0.6157], ["B", 0.1017, 0.0825, 0.7825], ["N", 0.753, 0.33, 0.6557], ["O", 0.0161, 0.3404, 0.2189], ["N", 0.6403, 0.7207, 0.6281], ["N", 0.994, 0.3648, 0.3645], ["O", 0.8639, 0.9027, 0.3863], ["N", 0.3003, 0.4103, 0.2336], ["O", 0.1969, 0.398, 0.6314], ["B", 0.8674, 0.5222, 0.2364], ["B", 0.3961, 0.3634, 0.2318], ["N", 0.0027, 0.5831, 0.3371], ["O", 0.1997, 0.5618, 0.2452], ["N", 0.5216, 0.5937, 0.7596], ["B", 0.6739, 0.7041, 0.5803], ["N", 0.557, 0.5666, 0.5696], ["B", 0.5512, 0.5193, 0.5217], ["N", 0.5473, 0.4187, 0.2304], ["O", 0.1573, 0.7918, 0.2895], ["N", 0.2729, 0.9934, 0.6151], ["O", 0.8638, 0.2245, 0.9039], ["O", 0.9896, 0.5413, 0.2195], ["N", 0.7966, 0.0621, 0.5083], ["B", 0.0674, 0.2896, 0.3747], ["N", 0.9226, 0.6148, 0.7108], ["B", 0.283, 0.4961, 0.3851], ["N", 0.8231, 0.9788, 0.6342], ["B", 0.4091, 0.3201, 0.4634], ["O", 0.3576, 0.2179, 0.2311], ["N", 0.3539, 0.2305, 0.4254], ["O", 0.3886, 0.6028, 0.2925], ["N", 0.6567, 0.9911, 0.8928], ["B", 0.7845, 0.4242, 0.6207], ["B", 0.0668, 0.4764, 0.2278], ["B", 0.7528, 0.7581, 0.5035], ["N", 0.2358, 0.7787, 0.4674], ["O", 0.6265, 0.8763, 0.6875], ["B", 0.7849, 0.2869, 0.8966], ["N", 0.441, 0.7447, 0.8883], ["B", 0.452, 0.6574, 0.7637], ["B", 0.9251, 0.588, 0.5543], ["O", 0.3753, 0.9924, 0.2718], ["B", 0.8078, 0.0827, 0.8978], ["B", 0.2925, 0.915, 0.8748], ["N", 0.4595, 0.5259, 0.8858], ["O", 0.1419, 0.9884, 0.2203], ["B", 0.8714, 0.2238, 0.3675], ["N", 0.936, 0.2552, 0.6343], ["O", 0.2278, 0.0029, 0.541], ["N", 0.4102, 0.5922, 0.4074], ["B", 0.8836, 0.0083, 0.4943], ["O", 0.7323, 0.1767, 0.3692], ["B", 0.2944, 0.7006, 0.8835], ["B", 0.6732, 0.475, 0.3733], ["O", 0.3675, 0.7992, 0.313], ["B", 0.5477, 0.4895, 0.7444], ["O", 0.8837, 0.0972, 0.8186], ["O", 0.5535, 0.2113, 0.4001], ["B", 0.326, 0.6608, 0.3207], ["O", 0.4475, 0.848, 0.4207], ["O", 0.7955, 0.5677, 0.2099], ["B", 0.2319, 0.219, 0.4004], ["N", 0.2242, 0.5676, 0.3561], ["N", 0.4558, 0.3906, 0.5013], ["N", 0.6248, 0.7675, 0.4131], ["B", 0.0557, 0.1336, 0.5518], ["B", 0.8006, 0.6258, 0.7213], ["B", 0.4842, 0.7478, 0.4162], ["O", 0.2092, 0.9677, 0.86], ["N", 0.8534, 0.4362, 0.8914], ["B", 0.8586, 0.4873, 0.3245], ["B", 0.5892, 0.8366, 0.89], ["B", 0.7767, 0.5044, 0.8875], ["B", 0.7013, 0.0042, 0.7097], ["B", 0.9978, 0.5367, 0.7133], ["O", 0.6413, 0.2064, 0.8921], ["O", 0.447, 0.3463, 0.7473], ["O", 0.9136, 0.0456, 0.8941], ["O", 0.9688, 0.4039, 0.7062], ["B", 0.9706, 0.0375, 0.3822], ["N", 0.2087, 0.3379, 0.3884], ["B", 0.0846, 0.7371, 0.3311], ["O", 0.0254, 0.08, 0.5081], ["N", 0.6691, 0.7666, 0.8889], ["O", 0.2355, 0.5534, 0.8838], ["O", 0.8027, 0.1396, 0.2331], ["N", 0.0593, 0.0352, 0.5913], ["B", 0.3437, 0.8717, 0.4385], ["B", 0.6948, 0.0077, 0.2264], ["O", 0.7788, 0.7934, 0.5516], ["B", 0.2156, 0.011, 0.7255], ["B", 0.8584, 0.0317, 0.7764], ["N", 0.9484, 0.1494, 0.3738], ["O", 0.7039, 0.8985, 0.2083], ["O", 0.2535, 0.2972, 0.6957], ["H", 0.2013, 0.3301, 0.2249], ["H", 0.1476, 0.9666, 0.1871], ["H", 0.2303, 0.0842, 0.2265], ["H", 0.9207, 0.7807, 0.2298], ["H", 0.9598, 0.4906, 0.8938], ["H", 0.7746, 0.8241, 0.8917], ["H", 0.3825, 0.1902, 0.8993], ["H", 0.416, 0.4203, 0.8831]]}, "structure_after_r2scan": {"lattice_angstrom": [[10.97, 0.0, 0.0], [-5.485, 9.5, 0.0], [0.0, 0.0, 28.471]], "sites_fractional": [["W", 0.0805, 0.6408, 0.0613], ["S", 0.7478, 0.3078, 0.0061], ["S", 0.7469, 0.3076, 0.1163], ["W", 0.2473, 0.9741, 0.0605], ["S", 0.9144, 0.6407, 0.006], ["S", 0.9139, 0.6418, 0.1162], ["W", 0.0802, 0.1412, 0.0603], ["S", 0.7467, 0.8071, 0.0057], ["S", 0.7477, 0.8069, 0.1153], ["W", 0.2474, 0.4742, 0.0611], ["S", 0.9129, 0.141, 0.0057], ["S", 0.9138, 0.1405, 0.116], ["W", 0.4138, 0.8073, 0.0614], ["S", 0.0807, 0.4745, 0.0062], ["S", 0.0808, 0.4738, 0.1164], ["W", 0.4135, 0.3073, 0.0606], ["S", 0.0806, 0.9743, 0.0051], ["S", 0.0802, 0.9745, 0.1149], ["W", 0.58, 0.6404, 0.0607], ["S", 0.2472, 0.3083, 0.0054], ["S", 0.2467, 0.3065, 0.1158], ["W", 0.7469, 0.9741, 0.0609], ["S", 0.4134, 0.6411, 0.0059], ["S", 0.4142, 0.6405, 0.1164], ["W", 0.5806, 0.1409, 0.0609], ["S", 0.2473, 0.8065, 0.0059], ["S", 0.2471, 0.8082, 0.1163], ["W", 0.7474, 0.4745, 0.061], ["S", 0.4141, 0.1409, 0.0054], ["S", 0.4135, 0.1406, 0.1158], ["W", 0.9139, 0.8072, 0.0604], ["S", 0.5807, 0.474, 0.0055], ["S", 0.5798, 0.4737, 0.1158], ["W", 0.9139, 0.3075, 0.0611], ["S", 0.5796, 0.9736, 0.0061], ["S", 0.5809, 0.9749, 0.1162], ["B", 0.1996, 0.0132, 0.5798], ["N", 0.7202, 0.0901, 0.5857], ["B", 0.1775, 0.9337, 0.3879], ["O", 0.331, 0.9769, 0.4067], ["B", 0.4723, 0.2373, 0.2392], ["B", 0.3147, 0.4031, 0.6511], ["B", 0.3962, 0.0495, 0.6494], ["B", 0.6325, 0.5197, 0.229], ["N", 0.7311, 0.3541, 0.3688], ["B", 0.9732, 0.9689, 0.2285], ["O", 0.3231, 0.2717, 0.8844], ["N", 0.1474, 0.0514, 0.3889], ["B", 0.7133, 0.7742, 0.2219], ["B", 0.5678, 0.6044, 0.3948], ["O", 0.4905, 0.0331, 0.5538], ["B", 0.0162, 0.1418, 0.842], ["B", 0.6789, 0.1926, 0.6589], ["B", 0.3374, 0.2743, 0.7225], ["N", 0.772, 0.1412, 0.6769], ["B", 0.4582, 0.0122, 0.253], ["N", 0.2488, 0.1361, 0.745], ["O", 0.4547, 0.5006, 0.6467], ["B", 0.4266, 0.1189, 0.4178], ["N", 0.8584, 0.8263, 0.2306], ["N", 0.1437, 0.1547, 0.823], ["N", 0.8595, 0.5355, 0.5862], ["B", 0.5481, 0.5848, 0.6141], ["B", 0.3626, 0.016, 0.5633], ["O", 0.6137, 0.6325, 0.2234], ["B", 0.8303, 0.1208, 0.6256], ["B", 0.0876, 0.7478, 0.7139], ["B", 0.7169, 0.8573, 0.6454], ["O", 0.7004, 0.5197, 0.7147], ["B", 0.0631, 0.4768, 0.3653], ["B", 0.09, 0.3077, 0.6043], ["B", 0.154, 0.7299, 0.4906], ["N", 0.9906, 0.1011, 0.2296], ["O", 0.7928, 0.4433, 0.2905], ["B", 0.4498, 0.6882, 0.89], ["B", 0.2894, 0.6972, 0.7376], ["N", 0.4023, 0.7191, 0.7584], ["O", 0.6619, 0.6269, 0.4861], ["B", 0.9061, 0.31, 0.6677], ["N", 0.0481, 0.6753, 0.5213], ["B", 0.6466, 0.1591, 0.8892], ["N", 0.5433, 0.103, 0.6372], ["B", 0.2691, 0.4927, 0.2576], ["B", 0.2484, 0.814, 0.2902], ["N", 0.6185, 0.5147, 0.3845], ["B", 0.5821, 0.072, 0.5919], ["N", 0.9894, 0.0074, 0.7561], ["N", 0.8209, 0.8747, 0.463], ["O", 0.5164, 0.9347, 0.2408], ["B", 0.7826, 0.8412, 0.413], ["B", 0.2591, 0.1659, 0.8526], ["O", 0.763, 0.0075, 0.7481], ["B", 0.6808, 0.2186, 0.3901], ["O", 0.8512, 0.7709, 0.7221], ["N", 0.1064, 0.8008, 0.3729], ["O", 0.5311, 0.1575, 0.2464], ["O", 0.0867, 0.2496, 0.5597], ["B", 0.9053, 0.1546, 0.2426], ["B", 0.6812, 0.7113, 0.8886], ["N", 0.7717, 0.6553, 0.8881], ["O", 0.2974, 0.8683, 0.8764], ["O", 0.5044, 0.0968, 0.8822], ["N", 0.168, 0.6734, 0.7171], ["N", 0.1106, 0.8855, 0.7215], ["O", 0.3585, 0.0424, 0.6951], ["B", 0.9792, 0.8873, 0.732], ["B", 0.7657, 0.0851, 0.5405], ["B", 0.9674, 0.9986, 0.6113], ["B", 0.1301, 0.103, 0.7754], ["N", 0.7786, 0.3372, 0.6505], ["O", 0.9651, 0.2994, 0.2505], ["N", 0.6698, 0.7283, 0.6227], ["N", 0.996, 0.335, 0.3834], ["O", 0.8886, 0.8774, 0.3813], ["N", 0.2657, 0.3729, 0.2366], ["O", 0.2221, 0.4057, 0.62], ["B", 0.8365, 0.4883, 0.2453], ["B", 0.3639, 0.3296, 0.2358], ["N", 0.9876, 0.543, 0.3478], ["O", 0.1674, 0.5269, 0.2458], ["N", 0.5561, 0.5974, 0.7571], ["B", 0.6968, 0.7118, 0.574], ["N", 0.579, 0.5728, 0.5651], ["B", 0.5664, 0.5228, 0.517], ["N", 0.5148, 0.3853, 0.2396], ["O", 0.1053, 0.7454, 0.2912], ["N", 0.3009, 0.0042, 0.6099], ["O", 0.9372, 0.3212, 0.9021], ["O", 0.9487, 0.4942, 0.2239], ["N", 0.8196, 0.0797, 0.5017], ["B", 0.0777, 0.2656, 0.3887], ["N", 0.9517, 0.6252, 0.705], ["B", 0.29, 0.4735, 0.3855], ["N", 0.8508, 0.9868, 0.6299], ["B", 0.4344, 0.3154, 0.4616], ["O", 0.3274, 0.185, 0.2309], ["N", 0.375, 0.2162, 0.4258], ["O", 0.3594, 0.5711, 0.2926], ["N", 0.7279, 0.088, 0.8939], ["B", 0.8105, 0.4367, 0.6174], ["B", 0.0267, 0.4359, 0.2398], ["B", 0.7581, 0.7643, 0.496], ["N", 0.2615, 0.7807, 0.4632], ["O", 0.6477, 0.8841, 0.68], ["B", 0.8575, 0.3836, 0.8965], ["N", 0.5122, 0.8408, 0.891], ["B", 0.4841, 0.6595, 0.7584], ["B", 0.9538, 0.6043, 0.5524], ["O", 0.3229, 0.9462, 0.2695], ["B", 0.8798, 0.1791, 0.896], ["B", 0.3687, 0.0115, 0.8695], ["N", 0.529, 0.621, 0.8882], ["O", 0.107, 0.9681, 0.2241], ["B", 0.8818, 0.1901, 0.3843], ["N", 0.9623, 0.2628, 0.628], ["O", 0.2579, 0.0152, 0.5354], ["N", 0.4246, 0.5788, 0.4009], ["B", 0.8936, 0.0129, 0.4859], ["O", 0.7413, 0.1368, 0.3841], ["B", 0.3665, 0.7977, 0.8858], ["B", 0.6662, 0.4324, 0.3787], ["O", 0.3209, 0.7581, 0.3119], ["B", 0.5757, 0.4962, 0.7349], ["O", 0.9108, 0.1216, 0.8106], ["O", 0.5649, 0.1626, 0.4195], ["B", 0.2972, 0.6269, 0.3223], ["O", 0.4501, 0.8307, 0.4065], ["O", 0.7624, 0.5348, 0.2202], ["B", 0.2478, 0.1975, 0.4017], ["N", 0.2144, 0.536, 0.3612], ["N", 0.474, 0.3875, 0.4995], ["N", 0.6385, 0.7586, 0.3997], ["B", 0.0696, 0.1273, 0.5442], ["B", 0.8287, 0.6362, 0.7135], ["B", 0.497, 0.7345, 0.4044], ["O", 0.2899, 0.0603, 0.848], ["N", 0.9261, 0.5334, 0.8953], ["B", 0.8459, 0.4471, 0.3339], ["B", 0.6608, 0.9334, 0.8914], ["B", 0.85, 0.6027, 0.892], ["B", 0.7262, 0.0098, 0.7036], ["B", 0.0257, 0.5458, 0.7071], ["O", 0.7149, 0.3041, 0.89], ["O", 0.4723, 0.3548, 0.734], ["O", 0.9824, 0.1411, 0.8881], ["O", 0.9976, 0.4133, 0.7], ["B", 0.999, 0.0122, 0.3848], ["N", 0.2239, 0.3173, 0.3925], ["B", 0.0635, 0.7, 0.3389], ["O", 0.0339, 0.069, 0.5014], ["N", 0.7395, 0.8622, 0.8901], ["O", 0.3055, 0.6506, 0.8881], ["O", 0.7598, 0.0859, 0.251], ["N", 0.0822, 0.0362, 0.5849], ["B", 0.3466, 0.8473, 0.4258], ["B", 0.6527, 0.9641, 0.2344], ["O", 0.7943, 0.8021, 0.5437], ["B", 0.2415, 0.0205, 0.7203], ["B", 0.8842, 0.0415, 0.7715], ["N", 0.9663, 0.1216, 0.3903], ["O", 0.6628, 0.8618, 0.2109], ["O", 0.2705, 0.3057, 0.6866], ["H", 0.1663, 0.2892, 0.2288], ["H", 0.1156, 0.8858, 0.2187], ["H", 0.2039, 0.0604, 0.2289], ["H", 0.8836, 0.7509, 0.2368], ["H", 0.0322, 0.5868, 0.899], ["H", 0.8451, 0.9183, 0.893], ["H", 0.3917, 0.2631, 0.9033], ["H", 0.4847, 0.5155, 0.8849]]}, "definitions": "The barrier for holes is the channel's valence edge less the insulator's, and that for electrons is the insulator's conduction edge less the channel's. By our own rule, the glass's valence edge passes over one filled level for every 20 anions, which in oxides usually puts it 0.2 to 0.7 eV under the highest, and with nitrogen can put it further. Its conduction edge passes over up to as many empty levels that are spread over fewer than ten atoms.", "run_times": ["r²SCAN and HSE06 on the channel in our DFT code, 2 runs (3 to 12 atoms): 22 to 28 s each on 16 vCPUs (AMD EPYC, Intel Xeon).", "melt, quench and vibrations of the glass with PET-MAD, 6 runs (143 atoms): 3,389 to 4,560 s each on 4 vCPUs (AMD EPYC).", "r²SCAN relaxation of the glass in our DFT code, 6 runs (143 atoms): 222 to 706 s each on 16 vCPUs (AMD EPYC).", "levels of the glass in our DFT code, once with HSE06 and twice with dielectric-dependent PBE0, 6 runs (143 atoms): 237 to 457 s each on 16 vCPUs (AMD EPYC, Intel Xeon).", "melt and quench of the film with PET-MAD, 16 runs (174 atoms): 1,191 to 3,802 s each on 4 vCPUs (AMD EPYC, Intel Xeon).", "relaxation of the sheet on the film with PET-MAD and D3, 16 runs (210 atoms): 469 to 1,260 s each on 4 vCPUs (AMD EPYC).", "r²SCAN+rVV10 relaxation of the stack in our DFT code, 16 runs (210 atoms): 71 to 200 s each on 16 vCPUs (AMD EPYC, Intel Xeon)."]}